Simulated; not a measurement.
{"series": "The midpoint of the slip by 1/6[1 1 -2] on (1 1 1) in fcc Ni(1−x)Co(x)", "what_changes": "the composition", "about": "These values are gathered from the members' own records, and the series may have further members that aren't given here. A pair of members is compared in the methods that have both. The methods disagree on it if two put it in opposite orders, each by more than any stated margin, and it's otherwise too close to tell if one is within that margin. Signs are counted likewise. A percentage is null where the mean size is within the margin. Agreement between methods doesn't show that they're right.", "quantities": [{"quantity": "the fault's energy, in mJ/m²", "methods_and_checks": ["The energy of slip hasn't been checked against measurements."], "members": [{"member": "x = 0"}, {"member": "x = 0.167"}, {"member": "x = 0.333"}, {"member": "x = 0.5"}, {"member": "x = 0.667"}]}]}